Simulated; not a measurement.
{"formula": "Na5H7Se4O18", "space_group": "P-1", "property": "Bader charges", "method": {"name": "r²SCAN, with Bader's analysis of the density", "program": "our DFT code", "known_error": "In our tests on over 100 crystals, our DFT code's and VASP's mean charges of an element differed by 0.01 e in the median, and by about 0.3 e at most, in perchlorates, where our DFT code's match a calculation with all the electrons."}, "notes": ["Sites are numbered by element in the order of the structure's list, and are given only where an element's atoms differ by 0.05 e or more.", "A Bader charge is not an oxidation state: in a salt it's usually smaller, and in an alloy it also counts how the atoms share the space.", "Our own script averages the atoms' charges, and gives any maximum of the density on a bond between two like atoms of a non-metal or metalloid to those atoms.", "The remaining notes are on the crystal's structure and ground state.", "The gap in r²SCAN is typically 20 to 30% too narrow, by our tests."], "values": {"mean_charges_e": {"Na": 0.91, "H": 0.64, "Se": 2.96, "O": -1.16}, "charges_of_unlike_sites_e": {"O1": -1.14, "O2": -1.27, "O3": -1.16, "O4": -1.14, "O5": -1.14, "O6": -1.16, "O7": -1.13, "O8": -1.11, "O9": -1.18}, "mean_basin_volumes_Å3": {"Na": 8.7, "H": 1.6, "Se": 8.3, "O": 17.3}}, "structure": {"cell": {"a": 5.935, "b": 7.256, "c": 9.869, "alpha": 102.67, "beta": 98.87, "gamma": 100.46}, "sites": [["Na", "1a", 0, 0, 0], ["Na", "2i", 0.1325, 0.169, 0.397], ["Na", "2i", 0.3433, 0.2588, 0.8053], ["H", "1f", 0.5, 0, 0.5], ["H", "2i", -0.0482, 0.3278, 0.9175], ["H", "2i", 0.1478, 0.395, 0.0542], ["H", "2i", 0.2803, 0.5546, 0.6201], ["Se", "2i", 0.2493, 0.6885, 0.3724], ["Se", "2i", 0.413, 0.7976, 0.825], ["O", "2i", 0.0528, 0.8178, 0.3962], ["O", "2i", 0.0951, 0.3, 0.9631], ["O", "2i", 0.2194, 0.915, 0.7725], ["O", "2i", 0.2264, 0.5124, 0.4514], ["O", "2i", 0.2575, 0.6094, 0.2055], ["O", "2i", 0.3074, 0.5585, 0.7242], ["O", "2i", 0.3307, 0.1253, 0.2073], ["O", "2i", 0.4147, 0.7753, 0.9842], ["O", "2i", 0.4842, 0.1616, 0.5552]], "relaxed_in": "r²SCAN", "starting_structure": "a measured one from the Crystallography Open Database"}, "ground_state": {"method": "r²SCAN", "program": "our DFT code", "energy_above_hull_meV_per_atom": 0, "magnetic_order": "none"}, "run_times": {"this_property": ["Our DFT code, r²SCAN single point with Bader charges (34 atoms, 112 k-points): 23 s on 16 vCPUs (AMD EPYC)."]}}